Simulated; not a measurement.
{"formula": "Ba5Nb4O15", "space_group": "P-3m1", "property": "the electronic and static permittivities, Born charges and optical vibrations at Γ", "method": {"name": "the dielectric response, starting from the crystal as relaxed in PBE", "program": "our DFT code", "run_in": "PBE", "as_run": ["Our DFT code calculated the response to a field and the vibrations at Γ by perturbation theory in PBE, for the relaxed crystal."], "by_quantity": ["birefringence: PBE, of the electrons alone, at long wavelengths; in size", "refractive index: PBE, of the electrons alone, at long wavelengths"], "in_general": "Perturbation theory gives the electronic permittivity and, except in most magnets, the Born charges. Where it can't take the ground state's functional, another stands in. Harmonic vibrations give the ions' part. Against measurements, r²SCAN's electronic permittivity was typically 5% off (HSE06's 2%), at worst 31% high or 66% low, and the top frequency 3%. Across 120 crystals, r²SCAN's static permittivity was typically 4% off below 20, and 21% above. Our DFT code gives the electrons' response and force constants. A repeat uses VASP. Our own scripts take slopes where runs give only forces or Berry phases, impose symmetry and sum rules, find the modes, and apply Gonze and Lee's formulas."}, "notes": ["Our DFT code calculated the response to a field and the vibrations at Γ by perturbation theory in PBE, for the relaxed crystal."], "values": {"electronic_permittivity": 4.99, "static_permittivity": 187.2, "refractive_index": 2.235, "birefringence": 0.144, "lowest_optical_vibration_at_Γ_in_cm⁻¹": 48, "highest_vibration_at_Γ_without_the_longitudinal_shift_in_cm⁻¹": 817, "highest_vibration_at_Γ_with_the_longitudinal_shift_in_cm⁻¹": 823}, "structure": {"cell": {"a": 5.845, "c": 11.914}, "sites": [["Ba", "1a", 0, 0, 0], ["Ba", "2d", "1/3", "2/3", 0.2082], ["Ba", "2d", "1/3", "2/3", 0.5703], ["Nb", "2c", 0, 0, 0.3163], ["Nb", "2d", "1/3", "2/3", 0.8951], ["O", "3e", 0.5, 0, 0], ["O", "6i", 0.1633, 0.8367, 0.3866], ["O", "6i", 0.1697, 0.8303, 0.8086]], "relaxed_in": "PBE", "starting_structure": "a measured one from the Crystallography Open Database"}, "notes_on_the_results": {"notes": ["Electronic permittivity ε∞, with the ions held: 5.21 in the plane of a and b and 4.57 along c, with a mean of 4.99. Well below the gap and above the vibrations, the mean gives a refractive index of 2.235, and the birefringence is 0.144, with the lower index for a field along c.", "Born charges in e, as means over directions, with their range over an element's sites: Ba +2.63 to +3.18, Nb +5.75 to +7.26, O −3.04 to −2.42.", "Static permittivity, with the ions free and the cell held: 267 in the plane of a and b and 27.3 along c, with a mean of 187. Of the 182 that the ions add to the mean, 125 comes from the vibration at 48 cm⁻¹ (kinetic energy 52% O and 42% Ba) and 41.2 from that at 77 cm⁻¹ (55% Ba and 38% O). The polar vibrations' mean frequency, weighted by what each adds and taken over inverse squares, is 54 cm⁻¹.", "Optical vibrations at Γ, without the longitudinal shift, run from 48 to 817 cm⁻¹, and number 69. The lowest one's kinetic energy is 52% O and 42% Ba, and the highest one's 95% O. With the field that a long polar wave brings, the highest frequency in any direction is 823 cm⁻¹."]}, "run_times": {"this_calculation": ["Our DFT code, PBE DFPT Γ-point phonons, permittivity and Born charges with their ground state (24 atoms, 75 k-points, 144-point k-mesh for the field's response in a reduced basis): 11 min on 16 vCPUs (Intel Xeon)."]}}